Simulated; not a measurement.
{"formula": "BaSb", "space_group": "P-6m2", "property": "lattice thermal conductivity", "of": {"temperature_K": 600}, "method": {"name": "the phonons' Boltzmann equation with three-phonon, four-phonon and isotope scattering, and wave-like tunnelling between branches, on forces from r²SCAN+rVV10", "program": "The DFT code, phono3py 4.13 and FourPhonon 1.3, with our own scripts for the force constants", "known_error": "In our tests near 300 K, some in PBEsol, crystals that were too anharmonic for this method or had imaginary modes came out at 0.3 to 4 times the measured value."}, "notes": ["An element's sites are numbered in the order in which the structure lists them.", "Wavevectors q are in the reciprocal axes of the conventional cell.", "The values leave out spin–orbit coupling.", "The remaining notes are on the crystal's structure and ground state.", "With spin–orbit coupling a gap in r²SCAN+rVV10 is usually too narrow, so it needn't be nearer the real one than the gap without."], "caution": "Some of these results are doubtful; see the notes after them.", "structure": {"cell": {"a": 5.434, "c": 6.685}, "sites": [["Ba", "1a", 0, 0, 0], ["Ba", "1d", "1/3", "2/3", 0.5], ["Sb", "2i", "2/3", "1/3", 0.2238]], "relaxed_in": "r²SCAN+rVV10", "starting_structure": "a calculated one from the Alexandria database"}, "values": {"conductivity_W_per_m_K": null}, "ground_state": {"method": "r²SCAN+rVV10", "program": "dft", "energy_above_hull_meV_per_atom": 24, "magnetic_order": "none"}, "notes_on_the_results": {"notes": ["The conductivity isn't settled, since in displacements as large as thermal motion's at 600 K the cubic forces are 32.9% of the harmonic ones, and we trust force constants of the lattice at rest only up to 30%. Its phonons' widths are on average 3.8% of their frequencies. The fitted force constants give no imaginary phonon.", "The solution itself came to 1.01 W/(m K), as a mean over directions. That and the figures below may be far off, and count as no values. In our tests, crystals that were too anharmonic mostly came out at 0.4 to 0.9 times their measured conductivities, but CuI at 4 times. The force constants were fitted to the forces in 108 randomly displaced supercells, with Born charges found by perturbation theory with r²SCAN.", "By direction, the solution came to 1.09 W/(m K) in the plane of a and b, and 0.86 along c.", "The heat capacity is 0.97 MJ/(m³ K). In displacements as large as classical thermal motion's, the cubic forces are 33% of the harmonic ones. The strongest bonds set that figure, which says little of a loosely held atom. Over all the modes, most of which carry little heat, the phonons' widths are on average 3.8% of their frequencies. Four-phonon collisions make 13% of the scattering of those that carry the heat.", "Half of the heat is carried by phonons below 39 cm⁻¹, and nine tenths below 83, in a spectrum that reaches 143. Half is carried by free paths of over 10 nm, in modes that hold 2.7% of the heat capacity. Half is carried by phonons that are faster than 1.6 km/s, and half by those that live longer than 5.6 ps. These medians follow whichever modes still carry the heat, so more scattering can raise them.", "By frequency, in steps of 10 cm⁻¹ from zero, the shares of the heat are 6, 18, 13, 13, 14, 8, 8, 7, 5 and 3%, with 4% above 100. By branch, counted from the lowest at each wavevector, the first 6 carry 26, 22, 29, 5, 6 and 3%, and the other 6 together 10%.", "These are the 8 modes with the largest shares of the heat on this mesh of 3,757 wavevectors, each with its number of equivalent wavevectors, its frequency, speed and lifetime, and their joint share: branch 3 at q = (1/17, 0, 0), ×6, 14 cm⁻¹, 3.3 km/s, 50 ps, 4.1%; branch 2 at q = (1/17, 0, 1/13), ×12, 10 cm⁻¹, 1.8 km/s, 95 ps, 3.9%; branch 1 at q = (1/17, 0, 0), ×6, 6 cm⁻¹, 1.5 km/s, 160 ps, 2.7%; branch 3 at q = (0, 0, 1/13), ×2, 11 cm⁻¹, 2.9 km/s, 88 ps, 1.9%; branch 1 at q = (1/17, 0, 1/13), ×12, 10 cm⁻¹, 1.8 km/s, 38 ps, 1.5%; branch 3 at q = (1/17, 0, 1/13), ×12, 18 cm⁻¹, 3.1 km/s, 11 ps, 1.4%; branch 2 at q = (1/17, 0, 0), ×6, 8 cm⁻¹, 1.9 km/s, 45 ps, 1.3%; branch 3 at q = (2/17, 1/17, 1/13), ×24, 37 cm⁻¹, 3.0 km/s, 6.8 ps, 1.2%. The modes nearest Γ also stand for the longer waves that the mesh misses, so their shares, and those of the lowest frequencies, depend on the mesh.", "It would be 15% higher without four-phonon scattering, the same with one isotope of each element, and 1% higher by relaxation times. Tunnelling between modes gives 7% of it, or 0.07 W/(m K), which is left out of the shares of the heat above. Our own correction for the longest sound waves, which phono3py's mesh samples poorly, gives 7% of the conductivity. In grains of 100 nm, whose walls scatter every phonon, it is 0.83 W/(m K), or 82% as much. That includes 0.08 W/(m K) of tunnelling, which was calculated again with the walls' scattering added to the modes' widths. Of the heat in those grains, tunnelling aside, half is carried below 45 cm⁻¹ and nine tenths below 87, and the lowest three branches carry 71%. With tunnelling, the conductivity within such a grain is 0.89 W/(m K) along a, 0.89 along b and 0.71 along c. Tunnelling isn't calculated again for the mean values without four-phonon scattering and with one isotope of each element, but is held at 0.07 W/(m K).", "By the fitted force constants, the lowest optical mode at Γ is 83 cm⁻¹, moving the atoms mostly along c, with 50% of its kinetic energy on Sb and 50% on Ba (40% on Ba2); and the lowest mode of the waves that double the cell, at A, is 38 cm⁻¹, moving the atoms mostly perpendicular to c, with 60% of its kinetic energy on Sb and 40% on Ba (40% on Ba1). Under 40 cm⁻¹ the fit can be off by tens of cm⁻¹, and can hide a weak instability. A mode can be low because its atoms are heavy, so these shares needn't show which atom is held most loosely.", "A separate calculation of its harmonic spectrum, by frozen waves, found no imaginary mode at its own wavevectors.", "The remaining notes are on the crystal's structure and ground state.", "Another structure of this formula, one from OQMD in space group P-62m, lies 22 meV per atom below the crystal.", "In r²SCAN+rVV10, a gap as narrow as this crystal's is often half the real one, or less."]}, "run_times": {"this_property": ["Drawing of randomly displaced supercells: 1 s on 4 vCPUs (AMD EPYC).", "r²SCAN+rVV10 single point, 112 runs: from 9 s (16 atoms, 3×3×3 k-mesh) to 46 s (32 atoms, 36 k-points) on 16 vCPUs, summing to 34 min.", "r²SCAN DFPT permittivity and Born charges with their ground state (4 atoms, 180 k-points, 2,700-point k-mesh for the density and further k-points of its own for the field's response): 5.7 min on 4 vCPUs (AMD EPYC).", "phono3py and FourPhonon, phonon Boltzmann transport with three-phonon scattering and randomly sampled four-phonon processes, after a fit of force constants to given forces (4 atoms, 3,757 three-phonon q-points): 3.3 min on 16 vCPUs (AMD EPYC).", "Together these used 10 vCPU-hours."]}}